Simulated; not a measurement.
{"formula": "SrHfSe3", "space_group": "Pnma", "property": "Bader charges", "method": {"name": "r²SCAN+rVV10, with Bader's analysis of the density", "program": "our DFT code", "known_error": "In our tests on over 100 crystals, our DFT code's and VASP's mean charges of an element differed by 0.01 e in the median, and by about 0.3 e at most, in perchlorates, where our DFT code's match a calculation with all the electrons."}, "notes": ["Sites are numbered by element in the order of the structure's list, and are given only where an element's atoms differ by 0.05 e or more.", "A Bader charge is not an oxidation state: in a salt it's usually smaller, and in an alloy it also counts how the atoms share the space.", "Our own script averages the atoms' charges, and gives any maximum of the density on a bond between two like atoms of a non-metal or metalloid to those atoms.", "The values leave out spin–orbit coupling."], "caution": "The crystal's structure or ground state is in some doubt; see the notes after the results.", "values": {"mean_charges_e": {"Sr": 1.53, "Hf": 2.11, "Se": -1.21}, "charges_of_unlike_sites_e": {"Se1": -1.26, "Se2": -1.22, "Se3": -1.16}, "mean_basin_volumes_Å3": {"Sr": 19.1, "Hf": 13.2, "Se": 31.6}}, "structure": {"cell": {"a": 8.936, "b": 3.94, "c": 14.459}, "sites": [["Sr", "4c", 0.0608, 0.25, 0.1779], ["Hf", "4c", 0.3306, 0.25, 0.9433], ["Se", "4c", 0.2101, 0.25, 0.7825], ["Se", "4c", 0.3387, 0.25, 0.5123], ["Se", "4c", 0.4807, 0.25, 0.1072]], "relaxed_in": "r²SCAN+rVV10", "starting_structure": "a calculated one from the Alexandria database"}, "ground_state": {"method": "r²SCAN+rVV10", "program": "our DFT code", "energy_above_hull_meV_per_atom": 2, "magnetic_order": "none"}, "notes_on_the_results": {"notes": ["The remaining notes are on the crystal's structure and ground state.", "At its size, the gap in r²SCAN+rVV10 is typically 20 to 40% too narrow, by our tests, and can be under half the real one."]}, "run_times": {"this_property": ["Our DFT code, r²SCAN+rVV10 single point with Bader charges (20 atoms, 84 k-points): 16 s on 16 vCPUs (AMD EPYC)."]}}